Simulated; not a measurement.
{"formula": "Mg2MnN3", "space_group": "Cmc2_1", "property": "magnetic ordering temperature, exchange couplings and magnons", "method": {"name": "r²SCAN fit to collinear orders' energies, with a classical Monte Carlo", "program": "The DFT code and UppASD 6.0.2", "known_error": "On insulators in our tests, it came within a quarter of the measured ordering temperature for 8 of 17, and was mostly too high."}, "notes": ["These values belong to the calculated collinear order, which may well not be the real one, and another order would have others.", "The couplings are from the energies of collinear orders, with the relaxed crystal held. 15 runs were made, in cells of up to 24 atoms. The k-meshes have 72 to 120 points.", "The Curie–Weiss temperature is much rougher than an ordering temperature, and can have the wrong sign where couplings compete.", "A coupling's neighbours are the number of such pairs that an atom of its first site has, on average.", "With the same couplings, quantum spins S would have mean-field and Curie–Weiss temperatures (S + 1)/S times as large as these classical ones.", "For Cr, Mn, Fe and Ni, r²SCAN's couplings are about 1.2 to 2.2 times too strong (judging by Alaei et al., arXiv:2504.15764). Classical spins order too low, which partly hides that in the temperature.", "The remaining notes are on the crystal's structure and ground state.", "r²SCAN can choose the wrong magnetic order, or give one to a crystal that really has none."], "caution": "Some of these results are doubtful; see the notes after them.", "values": {"neel_temperature_K": 52, "mean_field_temperature_K": 313, "curie_weiss_temperature_K": 305, "model_keeps_the_order": null, "magnon_bandwidth_meV": null, "mean_spins_with_what_they_induce_μB": {"Mn": 2.0}, "chief_couplings": [{"pair": "Mn–Mn", "distance_Å": 3.11, "neighbours": 2, "spins": "parallel", "J_meV": 38.7}, {"pair": "Mn–Mn", "distance_Å": 4.57, "neighbours": 2, "spins": "opposed", "J_meV": -1.0}, {"pair": "Mn–Mn", "distance_Å": 4.91, "neighbours": 2, "spins": "parallel", "J_meV": 0.8}, {"pair": "Mn–Mn", "distance_Å": 5.61, "neighbours": 4, "spins": "half opposed", "J_meV": -0.11}, {"pair": "Mn–Mn", "distance_Å": 5.73, "neighbours": 4, "spins": "half opposed", "J_meV": 0.48}, {"pair": "Mn–Mn", "distance_Å": 5.77, "neighbours": 2, "spins": "opposed", "J_meV": 0.23}]}, "structure": {"cell": {"a": 9.894, "b": 5.77, "c": 4.913}, "sites": [["Mg", "8b", 0.1635, 0.1692, 0], ["Mn", "4a", 0, 0.3344, 0.4911], ["N", "4a", 0, 0.372, 0.1222], ["N", "8b", 0.1478, 0.1852, 0.5686]], "relaxed_in": "r²SCAN", "starting_structure": "a calculated one from the Materials Project"}, "ground_state": {"method": "r²SCAN", "program": "dft", "energy_above_hull_meV_per_atom": 110, "magnetic_order": "antiferromagnetic", "kind_of_order_is_decided_in_this_method": false}, "notes_on_the_results": {"notes": ["They are fitted to E = −Σ J e·e over pairs of unit vectors, so a positive J favours parallel spins. There are 6 couplings, out to 5.8 Å, which take in those of longer bonds. The fit misses the energies by 0.18 meV per spin, where those energies span 79 meV per spin.", "All of one atom's couplings add up to: Mn +80.6 meV. In such a sum each counts as positive where it favours this order. In the model, parallel spins lie 0.84 meV per spin above this order, with the structure held.", "Cooled in UppASD, the model ends in a spiral or canted state, 0.09 meV per spin below this order. That gain is 0.2% of the cooled state's energy. In that state the Mn–Mn pairs at 5.73 Å that are opposed in this order have a mean cosine of +0.30, and the Mn–Mn pairs at 5.73 Å that are parallel in this order have a mean cosine of +0.17. The gain is under twice what the fit misses its own energies by, so it doesn't show which state is really lower.", "In a classical Monte Carlo (UppASD) the cooled state orders at 52 K, against 313 K in mean field. That state isn't the collinear order that was calculated, but is nearly level with it and has no net moment either, so its temperatures are taken for the crystal's. In one direction its order has next to no stiffness, since its layers or chains are hardly coupled or since couplings cancel, and a lone layer or chain of such spins never quite orders. So the Monte Carlo's figure is only an estimate: the temperature at which the order spreads across the finite sample that was simulated, or across one of its layers. Whether and where the real crystal orders would depend on its anisotropy and on quantum fluctuations, which are left out.", "The remaining notes are on the crystal's structure and ground state.", "The magnetic order is undecided, since the lowest states are too close to rank with confidence.", "The gap depends on the order: in r²SCAN and on the same k-points, another state, with a net moment of 2.0 μB per formula unit, has a gap that is 0.28 eV narrower.", "Without a U, the gap in r²SCAN of a compound with moments on an open d shell can be several times too narrow."]}, "run_times": {"this_property": ["r²SCAN single point, 13 runs (24 atoms, spin-polarised): from 11 s to 18 s (both of those: 75 k-points) on 16 vCPUs (AMD EPYC), summing to 3.0 min.", "r²SCAN single point, 2 runs (12 atoms, 120 k-points, spin-polarised): 16 to 22 s each on 4 vCPUs (AMD EPYC).", "UppASD, classical Heisenberg Monte Carlo temperature scan with the model's ground state (4 spins and 32 couplings per cell, supercells of some thousands of spins): 54 s on 16 vCPUs (AMD EPYC).", "Together these used 64 vCPU-minutes."]}}